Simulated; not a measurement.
{"formula": "RbCr(C2O4)2·2H2O", "space_group": "C2/m", "property": "band gap", "method": {"name": "HSE06, without phonons or spin–orbit coupling", "program": "dft", "known_error": "In our tests on 44 magnetic insulators of 3d metals, HSE06 missed the measured gap, mostly an edge of absorption, by 0.7 eV on average, and was usually too wide."}, "notes": ["The least direct gap is taken within one spin.", "Excitations within a partly filled d shell can absorb light far below this gap.", "Coordinates of k are in the reciprocal axes of the conventional cell.", "The remaining notes are on the crystal's structure and ground state.", "r²SCAN+U can choose the wrong magnetic order, or give one to a crystal that really has none."], "caution": "The crystal's structure or ground state is in some doubt; see the notes after the results.", "structure": {"cell": {"a": 6.648, "b": 7.22, "c": 10.214, "beta": 91.55}, "sites": [["Rb", "2a", 0, 0, 0], ["Cr", "2d", 0, 0.5, 0.5], ["H", "8j", 0.1521, 0.1122, 0.4028], ["C", "8j", 0.129, 0.3922, 0.2541], ["O", "4i", 0.2107, 0, 0.4444], ["O", "8j", 0.064, 0.3204, 0.3622], ["O", "8j", 0.1883, 0.3047, 0.1612]], "relaxed_in": "r²SCAN+U (U = 1 eV on Cr)", "starting_structure": "a measured one from the Crystallography Open Database"}, "values": {"band_gap_eV": 4.99, "gap_type": "between opposite spins", "valence_top_at": "zone-boundary point k = (0.5, 0.5, 0)", "conduction_bottom_at": "Γ", "least_direct_gap_eV": 5.13, "least_direct_gap_at": "zone-boundary point k = (0, 1, 0.5)", "sizes_of_the_largest_moments_within_atomic_spheres_μB": {"Cr": 2.46}}, "ground_state": {"method": "r²SCAN+U", "program": "dft", "energy_above_hull_meV_per_atom": 46, "band_gap_eV": 3.59, "magnetic_order": "ferromagnetic", "kind_of_order_is_decided_in_this_method": false}, "notes_on_the_results": {"notes": ["The valence top is in the majority spin, and the conduction bottom in the other.", "The remaining notes are on the crystal's structure and ground state.", "The magnetic order is undecided, since the lowest states are too close to rank with confidence.", "The gap depends on the order: in r²SCAN+U and on the same k-points, another state, with opposed spins and no net moment, has a gap that is 0.08 eV wider."]}, "run_times": {"this_property": ["HSE06 single point with band energies (20 atoms, 30 k-points, bands at 6 k-points, spin-polarised): 37 s on 16 vCPUs (AMD EPYC)."]}}